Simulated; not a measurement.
{"series": "F, at the dangling bond that H174 leaves in a stack of Si₃N₄ on the polar faces of Al₀.₂₅Ga₀.₇₅N, and in stacks of the same bonding, by the channel's share of Al", "what_changes": "the channel's share of Al", "about": "These values are gathered from the members' own records, and the series may have further members that aren't given here. A pair of members is compared in the methods that have both. The methods disagree on it if two put it in opposite orders, each by more than any stated margin, and it's otherwise too close to tell if one is within that margin. Signs are counted likewise. A percentage is null where the mean size is within the margin. Agreement between methods doesn't show that they're right.", "quantities": [{"quantity": "the binding energy against the free atoms or radicals, in eV, with the Fermi level at mid-gap in the material that each member names", "methods_and_checks": [{"for": ["0%: a dangling bond on N, backed by three Ga, with GaN"], "about": "Plane-wave PAW DFT, with waves that fade out about a cutoff of 510 eV and end at 561, the one k-point (¼, ¼, ¼) and 0.01 eV of Gaussian smearing. The meta-GGA r²SCAN and the screened hybrid HSE06 each relaxed all the atoms, at a fixed lattice. The learned potential PET-MAD proposed the forms. Each defect is in its lowest held charge, and a group such as OH is whole unless a note says otherwise. A layer's band edges are calculated apart, in the same functional on a k-mesh, and lined up by the potential at its inner atoms. They are the bulk material's, and lack a thin layer's confinement, though a monolayer's are those of the lone sheet. A crystal's have r²SCAN's shift from spin–orbit coupling, which nothing else has, and a glass's lie in the tails of its bands. Against 10 measured activation energies of H₂'s reaction with dangling bonds and of the H's loss, with zero-point terms, HSE06 was 0.35 eV off on average (16% of their size). That missed our marks, but beat predicting no change between like cases. The others' mean misses were: HISS 0.36 eV (17%), r²SCAN 0.39 eV (18%). At the Si and Ge of a channel, its barriers counted from H₂ in the gas were on average 0.33 eV too low (21%), and its energies to free an H atom 0.48 eV too high (18%). Some of the measured barriers count from H₂ dissolved in the oxide, which could move that first error by 0.1 eV (6%) either way. Those are all in Si, SiGe, SiC or SiO₂, and no other material's, passivant's or step's energy was checked. r²SCAN's anharmonic X–H stretches were on average 2.6% from 12 measured ones, some of them on free surfaces. That failed our check, as it did no better between like cases than predicting no change. Against 10 measured levels of dangling bonds at Si and SiC under SiO₂, HSE06 was 0.58 eV off on average (28% of the gap). That failed our check, as it did no better between like cases than predicting no change. On Si its +1/0 levels were on average 0.31 eV too low (28%), and its 0/−1 levels 0.13 eV too high (12%). On SiC those of a C adatom over a second-layer C, which may not be the measured centre, were 2.01 eV too high (62%). On the hollow site, which was tried afterwards, its +1/0 level was 0.43 eV too low (13%), and its 0/−1 level 0.92 eV too high (28%). Against 46 measured levels of main-group defects in bulk crystals, placed in the middle of such stacks' channels, HSE06 gave a value for 43, and was 0.13 eV off on average (7% of the gap). That missed our marks, but beat predicting no change between like cases. Against 24 measured levels of transition metals placed likewise, HSE06 was 0.18 eV off on average (13% of the gap). That passed our check. Against 9 measured levels in insulators, which are less surely assigned, HSE06 gave a value for 7, and was 0.54 eV off on average (8% of the insulator's calculated gap), mostly too low. That missed our marks, but beat predicting no change between like cases. Against 36 measured valence offsets at insulators, HSE06 was 0.73 eV off on average (36% of their size), mostly too low. That missed our marks, but beat predicting no change between like cases. HSE06's isotropic hyperfine couplings were a median of 22% from 9 measured ones. That missed our marks, but beat predicting no change between like cases. For Si₃N₄ on the polar faces of GaN, the HSE06 barrier for holes from amorphous Si₃N₄ into GaN, at its (0001) face, is 0.10 eV (23%) over the median of 4 laboratories' measurements, which span 1.6 eV. For Si₃N₄ on the polar faces of GaN, the HSE06 barrier for holes from GaN into amorphous Si₃N₄, at its (000-1) face, is 0.51 eV (11% of the latter layer's calculated gap) under the median of 2 laboratories' measurements. At the nitride's K centre (a dangling bond on Si with three N behind it), HSE06 had the neutral's spin on that Si, as measured, at 6 of 6 sites, and the measured negative U at 2 of 6 sites (with no value at 1). The mean of its two levels was 1.22 eV too low (27% of the gap). This is no independent check. "}, {"for": ["25%: a dangling bond on N, backed by three Ga, with Al₀.₂₅Ga₀.₇₅N"], "about": "Plane-wave PAW DFT, with waves that fade out about a cutoff of 510 eV and end at 561, the one k-point (¼, ¼, ¼) and 0.01 eV of Gaussian smearing. The meta-GGA r²SCAN and the screened hybrid HSE06 each relaxed all the atoms, at a fixed lattice. The learned potential PET-MAD proposed the forms. Each defect is in its lowest held charge, and a group such as OH is whole unless a note says otherwise. A layer's band edges are calculated apart, in the same functional on a k-mesh, and lined up by the potential at its inner atoms. They are the bulk material's, and lack a thin layer's confinement, though a monolayer's are those of the lone sheet. A crystal's have r²SCAN's shift from spin–orbit coupling, which nothing else has, and a glass's lie in the tails of its bands. Against 10 measured activation energies of H₂'s reaction with dangling bonds and of the H's loss, with zero-point terms, HSE06 was 0.35 eV off on average (16% of their size). That missed our marks, but beat predicting no change between like cases. The others' mean misses were: HISS 0.36 eV (17%), r²SCAN 0.39 eV (18%). At the Si and Ge of a channel, its barriers counted from H₂ in the gas were on average 0.33 eV too low (21%), and its energies to free an H atom 0.48 eV too high (18%). Some of the measured barriers count from H₂ dissolved in the oxide, which could move that first error by 0.1 eV (6%) either way. Those are all in Si, SiGe, SiC or SiO₂, and no other material's, passivant's or step's energy was checked. r²SCAN's anharmonic X–H stretches were on average 2.6% from 12 measured ones, some of them on free surfaces. That failed our check, as it did no better between like cases than predicting no change. Against 10 measured levels of dangling bonds at Si and SiC under SiO₂, HSE06 was 0.58 eV off on average (28% of the gap). That failed our check, as it did no better between like cases than predicting no change. On Si its +1/0 levels were on average 0.31 eV too low (28%), and its 0/−1 levels 0.13 eV too high (12%). On SiC those of a C adatom over a second-layer C, which may not be the measured centre, were 2.01 eV too high (62%). On the hollow site, which was tried afterwards, its +1/0 level was 0.43 eV too low (13%), and its 0/−1 level 0.92 eV too high (28%). Against 46 measured levels of main-group defects in bulk crystals, placed in the middle of such stacks' channels, HSE06 gave a value for 43, and was 0.13 eV off on average (7% of the gap). That missed our marks, but beat predicting no change between like cases. Against 24 measured levels of transition metals placed likewise, HSE06 was 0.18 eV off on average (13% of the gap). That passed our check. Against 9 measured levels in insulators, which are less surely assigned, HSE06 gave a value for 7, and was 0.54 eV off on average (8% of the insulator's calculated gap), mostly too low. That missed our marks, but beat predicting no change between like cases. Against 36 measured valence offsets at insulators, HSE06 was 0.73 eV off on average (36% of their size), mostly too low. That missed our marks, but beat predicting no change between like cases. HSE06's isotropic hyperfine couplings were a median of 22% from 9 measured ones. That missed our marks, but beat predicting no change between like cases. For Si₃N₄ on the polar faces of Al₀.₂₅Ga₀.₇₅N, the HSE06 barrier for holes from Al₀.₂₅Ga₀.₇₅N into amorphous Si₃N₄, at its (0001) face, is 0.83 eV (19% of the latter layer's calculated gap) under one laboratory's measurement. For Si₃N₄ on the polar faces of Al₀.₂₅Ga₀.₇₅N, the HSE06 barrier for electrons from Al₀.₂₅Ga₀.₇₅N into amorphous Si₃N₄, at its (0001) face, is 0.70 eV (94%) over one laboratory's measurement. At the nitride's K centre (a dangling bond on Si with three N behind it), HSE06 had the neutral's spin on that Si, as measured, at 6 of 6 sites, and the measured negative U at 2 of 6 sites (with no value at 1). The mean of its two levels was 1.22 eV too low (27% of the gap). This is no independent check. "}], "members": [{"member": "0%: a dangling bond on N, backed by three Ga, with GaN", "note": "At mid-gap HSE06 has the charge −1 when bare, and −1 with the passivant. The stack was built round an H atom at this site, so a larger passivant may have less room than one that was there as the insulator grew. In HSE06's charge −1 the passivant has left the defect's own atoms, and bonds to Si230. In HSE06's charge −2 the passivant has left the defect's own atoms, and bonds to Si230. With the passivant: In HSE06's charge −1 and −2 every held start rebonded, so that the defect left the site at which it was made, or spread into the glass. A level to a charge that stayed includes that rearrangement, which needn't be undone when the carrier returns. With the passivant: In r²SCAN charge 0 lies 0.77 eV lower, by its relaxation alone, once the defect has moved to a site nearby, which isn't counted here.", "HSE06": 2.4, "HISS": 2.45, "r²SCAN": 2.78}, {"member": "25%: a dangling bond on N, backed by three Ga, with Al₀.₂₅Ga₀.₇₅N", "note": "At mid-gap HSE06 has the charge −1 when bare, and −1 with the passivant. The stack was built round an H atom at this site, so a larger passivant may have less room than one that was there as the insulator grew. In HSE06's charge −1 the passivant has left the defect's own atoms, and bonds to Si230. In HSE06's charge −2 the passivant has left the defect's own atoms, and bonds to Si230. With the passivant: In HSE06's charge −1 and −2 every held start rebonded, so that the defect left the site at which it was made, or spread into the glass. A level to a charge that stayed includes that rearrangement, which needn't be undone when the carrier returns. With the passivant: In r²SCAN charge 0 lies 0.79 eV lower, by its relaxation alone, once the defect has moved to a site nearby, which isn't counted here.", "HSE06": 2.38, "HISS": 2.43, "r²SCAN": 2.76}], "agreement": {"margin": 0.05, "all methods": {"on_each_member's_sign": {"agree": 2, "disagree": 0}, "on_each_pair's_order": {"agree": 0, "disagree": 0, "too_close_to_tell": 1}}, "HISS against HSE06": {"on_each_member's_sign": {"agree": 2, "disagree": 0}, "on_each_pair's_order": {"agree": 0, "disagree": 0, "too_close_to_tell": 1}, "mean_difference": 0.05, "mean_absolute_difference_as_percent_of_the_mean_size": 2.1, "mean_absolute_difference_in_changes_between_members_as_percent_of_their_mean_size": null}, "r²SCAN against HSE06": {"on_each_member's_sign": {"agree": 2, "disagree": 0}, "on_each_pair's_order": {"agree": 0, "disagree": 0, "too_close_to_tell": 1}, "mean_difference": 0.38, "mean_absolute_difference_as_percent_of_the_mean_size": 15.9, "mean_absolute_difference_in_changes_between_members_as_percent_of_their_mean_size": null}}}, {"quantity": "the energy that passivation takes up, in eV, with atoms exchanged with their elements and the Fermi level at mid-gap in the material that each member names", "methods_and_checks": [{"for": ["0%: a dangling bond on N, backed by three Ga, with GaN"], "about": "Plane-wave PAW DFT, with waves that fade out about a cutoff of 510 eV and end at 561, the one k-point (¼, ¼, ¼) and 0.01 eV of Gaussian smearing. The meta-GGA r²SCAN and the screened hybrid HSE06 each relaxed all the atoms, at a fixed lattice. The learned potential PET-MAD proposed the forms. Each defect is in its lowest held charge, and a group such as OH is whole unless a note says otherwise. A layer's band edges are calculated apart, in the same functional on a k-mesh, and lined up by the potential at its inner atoms. They are the bulk material's, and lack a thin layer's confinement, though a monolayer's are those of the lone sheet. A crystal's have r²SCAN's shift from spin–orbit coupling, which nothing else has, and a glass's lie in the tails of its bands. Against 10 measured activation energies of H₂'s reaction with dangling bonds and of the H's loss, with zero-point terms, HSE06 was 0.35 eV off on average (16% of their size). That missed our marks, but beat predicting no change between like cases. The others' mean misses were: HISS 0.36 eV (17%), r²SCAN 0.39 eV (18%). At the Si and Ge of a channel, its barriers counted from H₂ in the gas were on average 0.33 eV too low (21%), and its energies to free an H atom 0.48 eV too high (18%). Some of the measured barriers count from H₂ dissolved in the oxide, which could move that first error by 0.1 eV (6%) either way. Those are all in Si, SiGe, SiC or SiO₂, and no other material's, passivant's or step's energy was checked. r²SCAN's anharmonic X–H stretches were on average 2.6% from 12 measured ones, some of them on free surfaces. That failed our check, as it did no better between like cases than predicting no change. Against 10 measured levels of dangling bonds at Si and SiC under SiO₂, HSE06 was 0.58 eV off on average (28% of the gap). That failed our check, as it did no better between like cases than predicting no change. On Si its +1/0 levels were on average 0.31 eV too low (28%), and its 0/−1 levels 0.13 eV too high (12%). On SiC those of a C adatom over a second-layer C, which may not be the measured centre, were 2.01 eV too high (62%). On the hollow site, which was tried afterwards, its +1/0 level was 0.43 eV too low (13%), and its 0/−1 level 0.92 eV too high (28%). Against 46 measured levels of main-group defects in bulk crystals, placed in the middle of such stacks' channels, HSE06 gave a value for 43, and was 0.13 eV off on average (7% of the gap). That missed our marks, but beat predicting no change between like cases. Against 24 measured levels of transition metals placed likewise, HSE06 was 0.18 eV off on average (13% of the gap). That passed our check. Against 9 measured levels in insulators, which are less surely assigned, HSE06 gave a value for 7, and was 0.54 eV off on average (8% of the insulator's calculated gap), mostly too low. That missed our marks, but beat predicting no change between like cases. Against 36 measured valence offsets at insulators, HSE06 was 0.73 eV off on average (36% of their size), mostly too low. That missed our marks, but beat predicting no change between like cases. HSE06's isotropic hyperfine couplings were a median of 22% from 9 measured ones. That missed our marks, but beat predicting no change between like cases. For Si₃N₄ on the polar faces of GaN, the HSE06 barrier for holes from amorphous Si₃N₄ into GaN, at its (0001) face, is 0.10 eV (23%) over the median of 4 laboratories' measurements, which span 1.6 eV. For Si₃N₄ on the polar faces of GaN, the HSE06 barrier for holes from GaN into amorphous Si₃N₄, at its (000-1) face, is 0.51 eV (11% of the latter layer's calculated gap) under the median of 2 laboratories' measurements. At the nitride's K centre (a dangling bond on Si with three N behind it), HSE06 had the neutral's spin on that Si, as measured, at 6 of 6 sites, and the measured negative U at 2 of 6 sites (with no value at 1). The mean of its two levels was 1.22 eV too low (27% of the gap). This is no independent check. "}, {"for": ["25%: a dangling bond on N, backed by three Ga, with Al₀.₂₅Ga₀.₇₅N"], "about": "Plane-wave PAW DFT, with waves that fade out about a cutoff of 510 eV and end at 561, the one k-point (¼, ¼, ¼) and 0.01 eV of Gaussian smearing. The meta-GGA r²SCAN and the screened hybrid HSE06 each relaxed all the atoms, at a fixed lattice. The learned potential PET-MAD proposed the forms. Each defect is in its lowest held charge, and a group such as OH is whole unless a note says otherwise. A layer's band edges are calculated apart, in the same functional on a k-mesh, and lined up by the potential at its inner atoms. They are the bulk material's, and lack a thin layer's confinement, though a monolayer's are those of the lone sheet. A crystal's have r²SCAN's shift from spin–orbit coupling, which nothing else has, and a glass's lie in the tails of its bands. Against 10 measured activation energies of H₂'s reaction with dangling bonds and of the H's loss, with zero-point terms, HSE06 was 0.35 eV off on average (16% of their size). That missed our marks, but beat predicting no change between like cases. The others' mean misses were: HISS 0.36 eV (17%), r²SCAN 0.39 eV (18%). At the Si and Ge of a channel, its barriers counted from H₂ in the gas were on average 0.33 eV too low (21%), and its energies to free an H atom 0.48 eV too high (18%). Some of the measured barriers count from H₂ dissolved in the oxide, which could move that first error by 0.1 eV (6%) either way. Those are all in Si, SiGe, SiC or SiO₂, and no other material's, passivant's or step's energy was checked. r²SCAN's anharmonic X–H stretches were on average 2.6% from 12 measured ones, some of them on free surfaces. That failed our check, as it did no better between like cases than predicting no change. Against 10 measured levels of dangling bonds at Si and SiC under SiO₂, HSE06 was 0.58 eV off on average (28% of the gap). That failed our check, as it did no better between like cases than predicting no change. On Si its +1/0 levels were on average 0.31 eV too low (28%), and its 0/−1 levels 0.13 eV too high (12%). On SiC those of a C adatom over a second-layer C, which may not be the measured centre, were 2.01 eV too high (62%). On the hollow site, which was tried afterwards, its +1/0 level was 0.43 eV too low (13%), and its 0/−1 level 0.92 eV too high (28%). Against 46 measured levels of main-group defects in bulk crystals, placed in the middle of such stacks' channels, HSE06 gave a value for 43, and was 0.13 eV off on average (7% of the gap). That missed our marks, but beat predicting no change between like cases. Against 24 measured levels of transition metals placed likewise, HSE06 was 0.18 eV off on average (13% of the gap). That passed our check. Against 9 measured levels in insulators, which are less surely assigned, HSE06 gave a value for 7, and was 0.54 eV off on average (8% of the insulator's calculated gap), mostly too low. That missed our marks, but beat predicting no change between like cases. Against 36 measured valence offsets at insulators, HSE06 was 0.73 eV off on average (36% of their size), mostly too low. That missed our marks, but beat predicting no change between like cases. HSE06's isotropic hyperfine couplings were a median of 22% from 9 measured ones. That missed our marks, but beat predicting no change between like cases. For Si₃N₄ on the polar faces of Al₀.₂₅Ga₀.₇₅N, the HSE06 barrier for holes from Al₀.₂₅Ga₀.₇₅N into amorphous Si₃N₄, at its (0001) face, is 0.83 eV (19% of the latter layer's calculated gap) under one laboratory's measurement. For Si₃N₄ on the polar faces of Al₀.₂₅Ga₀.₇₅N, the HSE06 barrier for electrons from Al₀.₂₅Ga₀.₇₅N into amorphous Si₃N₄, at its (0001) face, is 0.70 eV (94%) over one laboratory's measurement. At the nitride's K centre (a dangling bond on Si with three N behind it), HSE06 had the neutral's spin on that Si, as measured, at 6 of 6 sites, and the measured negative U at 2 of 6 sites (with no value at 1). The mean of its two levels was 1.22 eV too low (27% of the gap). This is no independent check. "}], "members": [{"member": "0%: a dangling bond on N, backed by three Ga, with GaN", "note": "At mid-gap HSE06 has the charge −1 when bare, and −1 with the passivant. The stack was built round an H atom at this site, so a larger passivant may have less room than one that was there as the insulator grew. In HSE06's charge −1 the passivant has left the defect's own atoms, and bonds to Si230. In HSE06's charge −2 the passivant has left the defect's own atoms, and bonds to Si230. With the passivant: In HSE06's charge −1 and −2 every held start rebonded, so that the defect left the site at which it was made, or spread into the glass. A level to a charge that stayed includes that rearrangement, which needn't be undone when the carrier returns. With the passivant: In r²SCAN charge 0 lies 0.77 eV lower, by its relaxation alone, once the defect has moved to a site nearby, which isn't counted here.", "HSE06": -1.62, "HISS": -1.81, "r²SCAN": -1.92}, {"member": "25%: a dangling bond on N, backed by three Ga, with Al₀.₂₅Ga₀.₇₅N", "note": "At mid-gap HSE06 has the charge −1 when bare, and −1 with the passivant. The stack was built round an H atom at this site, so a larger passivant may have less room than one that was there as the insulator grew. In HSE06's charge −1 the passivant has left the defect's own atoms, and bonds to Si230. In HSE06's charge −2 the passivant has left the defect's own atoms, and bonds to Si230. With the passivant: In HSE06's charge −1 and −2 every held start rebonded, so that the defect left the site at which it was made, or spread into the glass. A level to a charge that stayed includes that rearrangement, which needn't be undone when the carrier returns. With the passivant: In r²SCAN charge 0 lies 0.79 eV lower, by its relaxation alone, once the defect has moved to a site nearby, which isn't counted here.", "HSE06": -1.6, "HISS": -1.78, "r²SCAN": -1.9}], "agreement": {"margin": 0.05, "all methods": {"on_each_member's_sign": {"agree": 2, "disagree": 0}, "on_each_pair's_order": {"agree": 0, "disagree": 0, "too_close_to_tell": 1}}, "HISS against HSE06": {"on_each_member's_sign": {"agree": 2, "disagree": 0}, "on_each_pair's_order": {"agree": 0, "disagree": 0, "too_close_to_tell": 1}, "mean_difference": -0.185, "mean_absolute_difference_as_percent_of_the_mean_size": 11.5, "mean_absolute_difference_in_changes_between_members_as_percent_of_their_mean_size": null}, "r²SCAN against HSE06": {"on_each_member's_sign": {"agree": 2, "disagree": 0}, "on_each_pair's_order": {"agree": 0, "disagree": 0, "too_close_to_tell": 1}, "mean_difference": -0.3, "mean_absolute_difference_as_percent_of_the_mean_size": 18.6, "mean_absolute_difference_in_changes_between_members_as_percent_of_their_mean_size": null}}}, {"quantity": "the level 0/−1 with the passivant, in eV over the valence edge of the material that each member names", "methods_and_checks": [{"for": ["0%: a dangling bond on N, backed by three Ga, with GaN"], "about": "Plane-wave PAW DFT, with waves that fade out about a cutoff of 510 eV and end at 561, the one k-point (¼, ¼, ¼) and 0.01 eV of Gaussian smearing. The meta-GGA r²SCAN and the screened hybrid HSE06 each relaxed all the atoms, at a fixed lattice. The learned potential PET-MAD proposed the forms. Each defect is in its lowest held charge, and a group such as OH is whole unless a note says otherwise. A layer's band edges are calculated apart, in the same functional on a k-mesh, and lined up by the potential at its inner atoms. They are the bulk material's, and lack a thin layer's confinement, though a monolayer's are those of the lone sheet. A crystal's have r²SCAN's shift from spin–orbit coupling, which nothing else has, and a glass's lie in the tails of its bands. Against 10 measured activation energies of H₂'s reaction with dangling bonds and of the H's loss, with zero-point terms, HSE06 was 0.35 eV off on average (16% of their size). That missed our marks, but beat predicting no change between like cases. The others' mean misses were: HISS 0.36 eV (17%), r²SCAN 0.39 eV (18%). At the Si and Ge of a channel, its barriers counted from H₂ in the gas were on average 0.33 eV too low (21%), and its energies to free an H atom 0.48 eV too high (18%). Some of the measured barriers count from H₂ dissolved in the oxide, which could move that first error by 0.1 eV (6%) either way. Those are all in Si, SiGe, SiC or SiO₂, and no other material's, passivant's or step's energy was checked. r²SCAN's anharmonic X–H stretches were on average 2.6% from 12 measured ones, some of them on free surfaces. That failed our check, as it did no better between like cases than predicting no change. Against 10 measured levels of dangling bonds at Si and SiC under SiO₂, HSE06 was 0.58 eV off on average (28% of the gap). That failed our check, as it did no better between like cases than predicting no change. On Si its +1/0 levels were on average 0.31 eV too low (28%), and its 0/−1 levels 0.13 eV too high (12%). On SiC those of a C adatom over a second-layer C, which may not be the measured centre, were 2.01 eV too high (62%). On the hollow site, which was tried afterwards, its +1/0 level was 0.43 eV too low (13%), and its 0/−1 level 0.92 eV too high (28%). Against 46 measured levels of main-group defects in bulk crystals, placed in the middle of such stacks' channels, HSE06 gave a value for 43, and was 0.13 eV off on average (7% of the gap). That missed our marks, but beat predicting no change between like cases. Against 24 measured levels of transition metals placed likewise, HSE06 was 0.18 eV off on average (13% of the gap). That passed our check. Against 9 measured levels in insulators, which are less surely assigned, HSE06 gave a value for 7, and was 0.54 eV off on average (8% of the insulator's calculated gap), mostly too low. That missed our marks, but beat predicting no change between like cases. Against 36 measured valence offsets at insulators, HSE06 was 0.73 eV off on average (36% of their size), mostly too low. That missed our marks, but beat predicting no change between like cases. HSE06's isotropic hyperfine couplings were a median of 22% from 9 measured ones. That missed our marks, but beat predicting no change between like cases. For Si₃N₄ on the polar faces of GaN, the HSE06 barrier for holes from amorphous Si₃N₄ into GaN, at its (0001) face, is 0.10 eV (23%) over the median of 4 laboratories' measurements, which span 1.6 eV. For Si₃N₄ on the polar faces of GaN, the HSE06 barrier for holes from GaN into amorphous Si₃N₄, at its (000-1) face, is 0.51 eV (11% of the latter layer's calculated gap) under the median of 2 laboratories' measurements. At the nitride's K centre (a dangling bond on Si with three N behind it), HSE06 had the neutral's spin on that Si, as measured, at 6 of 6 sites, and the measured negative U at 2 of 6 sites (with no value at 1). The mean of its two levels was 1.22 eV too low (27% of the gap). This is no independent check. "}, {"for": ["25%: a dangling bond on N, backed by three Ga, with Al₀.₂₅Ga₀.₇₅N"], "about": "Plane-wave PAW DFT, with waves that fade out about a cutoff of 510 eV and end at 561, the one k-point (¼, ¼, ¼) and 0.01 eV of Gaussian smearing. The meta-GGA r²SCAN and the screened hybrid HSE06 each relaxed all the atoms, at a fixed lattice. The learned potential PET-MAD proposed the forms. Each defect is in its lowest held charge, and a group such as OH is whole unless a note says otherwise. A layer's band edges are calculated apart, in the same functional on a k-mesh, and lined up by the potential at its inner atoms. They are the bulk material's, and lack a thin layer's confinement, though a monolayer's are those of the lone sheet. A crystal's have r²SCAN's shift from spin–orbit coupling, which nothing else has, and a glass's lie in the tails of its bands. Against 10 measured activation energies of H₂'s reaction with dangling bonds and of the H's loss, with zero-point terms, HSE06 was 0.35 eV off on average (16% of their size). That missed our marks, but beat predicting no change between like cases. The others' mean misses were: HISS 0.36 eV (17%), r²SCAN 0.39 eV (18%). At the Si and Ge of a channel, its barriers counted from H₂ in the gas were on average 0.33 eV too low (21%), and its energies to free an H atom 0.48 eV too high (18%). Some of the measured barriers count from H₂ dissolved in the oxide, which could move that first error by 0.1 eV (6%) either way. Those are all in Si, SiGe, SiC or SiO₂, and no other material's, passivant's or step's energy was checked. r²SCAN's anharmonic X–H stretches were on average 2.6% from 12 measured ones, some of them on free surfaces. That failed our check, as it did no better between like cases than predicting no change. Against 10 measured levels of dangling bonds at Si and SiC under SiO₂, HSE06 was 0.58 eV off on average (28% of the gap). That failed our check, as it did no better between like cases than predicting no change. On Si its +1/0 levels were on average 0.31 eV too low (28%), and its 0/−1 levels 0.13 eV too high (12%). On SiC those of a C adatom over a second-layer C, which may not be the measured centre, were 2.01 eV too high (62%). On the hollow site, which was tried afterwards, its +1/0 level was 0.43 eV too low (13%), and its 0/−1 level 0.92 eV too high (28%). Against 46 measured levels of main-group defects in bulk crystals, placed in the middle of such stacks' channels, HSE06 gave a value for 43, and was 0.13 eV off on average (7% of the gap). That missed our marks, but beat predicting no change between like cases. Against 24 measured levels of transition metals placed likewise, HSE06 was 0.18 eV off on average (13% of the gap). That passed our check. Against 9 measured levels in insulators, which are less surely assigned, HSE06 gave a value for 7, and was 0.54 eV off on average (8% of the insulator's calculated gap), mostly too low. That missed our marks, but beat predicting no change between like cases. Against 36 measured valence offsets at insulators, HSE06 was 0.73 eV off on average (36% of their size), mostly too low. That missed our marks, but beat predicting no change between like cases. HSE06's isotropic hyperfine couplings were a median of 22% from 9 measured ones. That missed our marks, but beat predicting no change between like cases. For Si₃N₄ on the polar faces of Al₀.₂₅Ga₀.₇₅N, the HSE06 barrier for holes from Al₀.₂₅Ga₀.₇₅N into amorphous Si₃N₄, at its (0001) face, is 0.83 eV (19% of the latter layer's calculated gap) under one laboratory's measurement. For Si₃N₄ on the polar faces of Al₀.₂₅Ga₀.₇₅N, the HSE06 barrier for electrons from Al₀.₂₅Ga₀.₇₅N into amorphous Si₃N₄, at its (0001) face, is 0.70 eV (94%) over one laboratory's measurement. At the nitride's K centre (a dangling bond on Si with three N behind it), HSE06 had the neutral's spin on that Si, as measured, at 6 of 6 sites, and the measured negative U at 2 of 6 sites (with no value at 1). The mean of its two levels was 1.22 eV too low (27% of the gap). This is no independent check. "}], "members": [{"member": "0%: a dangling bond on N, backed by three Ga, with GaN", "note": "The stack was built round an H atom at this site, so a larger passivant may have less room than one that was there as the insulator grew. In HSE06's charge −1 the passivant has left the defect's own atoms, and bonds to Si230. In HSE06's charge −2 the passivant has left the defect's own atoms, and bonds to Si230. With the passivant: In HSE06's charge −1 and −2 every held start rebonded, so that the defect left the site at which it was made, or spread into the glass. A level to a charge that stayed includes that rearrangement, which needn't be undone when the carrier returns. With the passivant: In r²SCAN charge 0 lies 0.77 eV lower, by its relaxation alone, once the defect has moved to a site nearby, which isn't counted here.", "HSE06": 1.01, "HISS": 1.31, "TASK": 0.2, "r²SCAN": 0.26}, {"member": "25%: a dangling bond on N, backed by three Ga, with Al₀.₂₅Ga₀.₇₅N", "note": "The stack was built round an H atom at this site, so a larger passivant may have less room than one that was there as the insulator grew. In HSE06's charge −1 the passivant has left the defect's own atoms, and bonds to Si230. In HSE06's charge −2 the passivant has left the defect's own atoms, and bonds to Si230. With the passivant: In HSE06's charge −1 and −2 every held start rebonded, so that the defect left the site at which it was made, or spread into the glass. A level to a charge that stayed includes that rearrangement, which needn't be undone when the carrier returns. With the passivant: In r²SCAN charge 0 lies 0.79 eV lower, by its relaxation alone, once the defect has moved to a site nearby, which isn't counted here.", "HSE06": 1.23, "HISS": 1.55, "TASK": 0.42, "r²SCAN": 0.47}], "agreement": {"margin": 0.05, "HISS against HSE06": {"on_each_member's_sign": {"agree": 2, "disagree": 0}, "on_each_pair's_order": {"agree": 1, "disagree": 0}, "mean_difference": 0.31, "mean_absolute_difference_as_percent_of_the_mean_size": 27.7, "mean_absolute_difference_in_changes_between_members_as_percent_of_their_mean_size": 9.1}, "TASK against HSE06": {"on_each_member's_sign": {"agree": 2, "disagree": 0}, "on_each_pair's_order": {"agree": 1, "disagree": 0}, "mean_difference": -0.81, "mean_absolute_difference_as_percent_of_the_mean_size": 72.3, "mean_absolute_difference_in_changes_between_members_as_percent_of_their_mean_size": 0.0}, "r²SCAN against HSE06": {"on_each_member's_sign": {"agree": 2, "disagree": 0}, "on_each_pair's_order": {"agree": 1, "disagree": 0}, "mean_difference": -0.755, "mean_absolute_difference_as_percent_of_the_mean_size": 67.4, "mean_absolute_difference_in_changes_between_members_as_percent_of_their_mean_size": 4.5}}}, {"quantity": "the level −1/−2 with the passivant, in eV over the valence edge of the material that each member names", "methods_and_checks": [{"for": ["0%: a dangling bond on N, backed by three Ga, with GaN"], "about": "Plane-wave PAW DFT, with waves that fade out about a cutoff of 510 eV and end at 561, the one k-point (¼, ¼, ¼) and 0.01 eV of Gaussian smearing. The meta-GGA r²SCAN and the screened hybrid HSE06 each relaxed all the atoms, at a fixed lattice. The learned potential PET-MAD proposed the forms. Each defect is in its lowest held charge, and a group such as OH is whole unless a note says otherwise. A layer's band edges are calculated apart, in the same functional on a k-mesh, and lined up by the potential at its inner atoms. They are the bulk material's, and lack a thin layer's confinement, though a monolayer's are those of the lone sheet. A crystal's have r²SCAN's shift from spin–orbit coupling, which nothing else has, and a glass's lie in the tails of its bands. Against 10 measured activation energies of H₂'s reaction with dangling bonds and of the H's loss, with zero-point terms, HSE06 was 0.35 eV off on average (16% of their size). That missed our marks, but beat predicting no change between like cases. The others' mean misses were: HISS 0.36 eV (17%), r²SCAN 0.39 eV (18%). At the Si and Ge of a channel, its barriers counted from H₂ in the gas were on average 0.33 eV too low (21%), and its energies to free an H atom 0.48 eV too high (18%). Some of the measured barriers count from H₂ dissolved in the oxide, which could move that first error by 0.1 eV (6%) either way. Those are all in Si, SiGe, SiC or SiO₂, and no other material's, passivant's or step's energy was checked. r²SCAN's anharmonic X–H stretches were on average 2.6% from 12 measured ones, some of them on free surfaces. That failed our check, as it did no better between like cases than predicting no change. Against 10 measured levels of dangling bonds at Si and SiC under SiO₂, HSE06 was 0.58 eV off on average (28% of the gap). That failed our check, as it did no better between like cases than predicting no change. On Si its +1/0 levels were on average 0.31 eV too low (28%), and its 0/−1 levels 0.13 eV too high (12%). On SiC those of a C adatom over a second-layer C, which may not be the measured centre, were 2.01 eV too high (62%). On the hollow site, which was tried afterwards, its +1/0 level was 0.43 eV too low (13%), and its 0/−1 level 0.92 eV too high (28%). Against 46 measured levels of main-group defects in bulk crystals, placed in the middle of such stacks' channels, HSE06 gave a value for 43, and was 0.13 eV off on average (7% of the gap). That missed our marks, but beat predicting no change between like cases. Against 24 measured levels of transition metals placed likewise, HSE06 was 0.18 eV off on average (13% of the gap). That passed our check. Against 9 measured levels in insulators, which are less surely assigned, HSE06 gave a value for 7, and was 0.54 eV off on average (8% of the insulator's calculated gap), mostly too low. That missed our marks, but beat predicting no change between like cases. Against 36 measured valence offsets at insulators, HSE06 was 0.73 eV off on average (36% of their size), mostly too low. That missed our marks, but beat predicting no change between like cases. HSE06's isotropic hyperfine couplings were a median of 22% from 9 measured ones. That missed our marks, but beat predicting no change between like cases. For Si₃N₄ on the polar faces of GaN, the HSE06 barrier for holes from amorphous Si₃N₄ into GaN, at its (0001) face, is 0.10 eV (23%) over the median of 4 laboratories' measurements, which span 1.6 eV. For Si₃N₄ on the polar faces of GaN, the HSE06 barrier for holes from GaN into amorphous Si₃N₄, at its (000-1) face, is 0.51 eV (11% of the latter layer's calculated gap) under the median of 2 laboratories' measurements. At the nitride's K centre (a dangling bond on Si with three N behind it), HSE06 had the neutral's spin on that Si, as measured, at 6 of 6 sites, and the measured negative U at 2 of 6 sites (with no value at 1). The mean of its two levels was 1.22 eV too low (27% of the gap). This is no independent check. "}, {"for": ["25%: a dangling bond on N, backed by three Ga, with Al₀.₂₅Ga₀.₇₅N"], "about": "Plane-wave PAW DFT, with waves that fade out about a cutoff of 510 eV and end at 561, the one k-point (¼, ¼, ¼) and 0.01 eV of Gaussian smearing. The meta-GGA r²SCAN and the screened hybrid HSE06 each relaxed all the atoms, at a fixed lattice. The learned potential PET-MAD proposed the forms. Each defect is in its lowest held charge, and a group such as OH is whole unless a note says otherwise. A layer's band edges are calculated apart, in the same functional on a k-mesh, and lined up by the potential at its inner atoms. They are the bulk material's, and lack a thin layer's confinement, though a monolayer's are those of the lone sheet. A crystal's have r²SCAN's shift from spin–orbit coupling, which nothing else has, and a glass's lie in the tails of its bands. Against 10 measured activation energies of H₂'s reaction with dangling bonds and of the H's loss, with zero-point terms, HSE06 was 0.35 eV off on average (16% of their size). That missed our marks, but beat predicting no change between like cases. The others' mean misses were: HISS 0.36 eV (17%), r²SCAN 0.39 eV (18%). At the Si and Ge of a channel, its barriers counted from H₂ in the gas were on average 0.33 eV too low (21%), and its energies to free an H atom 0.48 eV too high (18%). Some of the measured barriers count from H₂ dissolved in the oxide, which could move that first error by 0.1 eV (6%) either way. Those are all in Si, SiGe, SiC or SiO₂, and no other material's, passivant's or step's energy was checked. r²SCAN's anharmonic X–H stretches were on average 2.6% from 12 measured ones, some of them on free surfaces. That failed our check, as it did no better between like cases than predicting no change. Against 10 measured levels of dangling bonds at Si and SiC under SiO₂, HSE06 was 0.58 eV off on average (28% of the gap). That failed our check, as it did no better between like cases than predicting no change. On Si its +1/0 levels were on average 0.31 eV too low (28%), and its 0/−1 levels 0.13 eV too high (12%). On SiC those of a C adatom over a second-layer C, which may not be the measured centre, were 2.01 eV too high (62%). On the hollow site, which was tried afterwards, its +1/0 level was 0.43 eV too low (13%), and its 0/−1 level 0.92 eV too high (28%). Against 46 measured levels of main-group defects in bulk crystals, placed in the middle of such stacks' channels, HSE06 gave a value for 43, and was 0.13 eV off on average (7% of the gap). That missed our marks, but beat predicting no change between like cases. Against 24 measured levels of transition metals placed likewise, HSE06 was 0.18 eV off on average (13% of the gap). That passed our check. Against 9 measured levels in insulators, which are less surely assigned, HSE06 gave a value for 7, and was 0.54 eV off on average (8% of the insulator's calculated gap), mostly too low. That missed our marks, but beat predicting no change between like cases. Against 36 measured valence offsets at insulators, HSE06 was 0.73 eV off on average (36% of their size), mostly too low. That missed our marks, but beat predicting no change between like cases. HSE06's isotropic hyperfine couplings were a median of 22% from 9 measured ones. That missed our marks, but beat predicting no change between like cases. For Si₃N₄ on the polar faces of Al₀.₂₅Ga₀.₇₅N, the HSE06 barrier for holes from Al₀.₂₅Ga₀.₇₅N into amorphous Si₃N₄, at its (0001) face, is 0.83 eV (19% of the latter layer's calculated gap) under one laboratory's measurement. For Si₃N₄ on the polar faces of Al₀.₂₅Ga₀.₇₅N, the HSE06 barrier for electrons from Al₀.₂₅Ga₀.₇₅N into amorphous Si₃N₄, at its (0001) face, is 0.70 eV (94%) over one laboratory's measurement. At the nitride's K centre (a dangling bond on Si with three N behind it), HSE06 had the neutral's spin on that Si, as measured, at 6 of 6 sites, and the measured negative U at 2 of 6 sites (with no value at 1). The mean of its two levels was 1.22 eV too low (27% of the gap). This is no independent check. "}], "members": [{"member": "0%: a dangling bond on N, backed by three Ga, with GaN", "note": "The stack was built round an H atom at this site, so a larger passivant may have less room than one that was there as the insulator grew. In HSE06's charge −1 the passivant has left the defect's own atoms, and bonds to Si230. In HSE06's charge −2 the passivant has left the defect's own atoms, and bonds to Si230. With the passivant: In HSE06's charge −1 and −2 every held start rebonded, so that the defect left the site at which it was made, or spread into the glass. A level to a charge that stayed includes that rearrangement, which needn't be undone when the carrier returns. With the passivant: In r²SCAN charge 0 lies 0.77 eV lower, by its relaxation alone, once the defect has moved to a site nearby, which isn't counted here.", "HSE06": 1.87, "HISS": 2.32, "TASK": 1.41, "r²SCAN": 1.41}, {"member": "25%: a dangling bond on N, backed by three Ga, with Al₀.₂₅Ga₀.₇₅N", "note": "The stack was built round an H atom at this site, so a larger passivant may have less room than one that was there as the insulator grew. In HSE06's charge −1 the passivant has left the defect's own atoms, and bonds to Si230. In HSE06's charge −2 the passivant has left the defect's own atoms, and bonds to Si230. With the passivant: In HSE06's charge −1 and −2 every held start rebonded, so that the defect left the site at which it was made, or spread into the glass. A level to a charge that stayed includes that rearrangement, which needn't be undone when the carrier returns. With the passivant: In r²SCAN charge 0 lies 0.79 eV lower, by its relaxation alone, once the defect has moved to a site nearby, which isn't counted here.", "HSE06": 2.05, "HISS": 2.53, "TASK": 1.59, "r²SCAN": 1.58}], "agreement": {"margin": 0.05, "HISS against HSE06": {"on_each_member's_sign": {"agree": 2, "disagree": 0}, "on_each_pair's_order": {"agree": 1, "disagree": 0}, "mean_difference": 0.465, "mean_absolute_difference_as_percent_of_the_mean_size": 23.7, "mean_absolute_difference_in_changes_between_members_as_percent_of_their_mean_size": 16.7}, "TASK against HSE06": {"on_each_member's_sign": {"agree": 2, "disagree": 0}, "on_each_pair's_order": {"agree": 1, "disagree": 0}, "mean_difference": -0.46, "mean_absolute_difference_as_percent_of_the_mean_size": 23.5, "mean_absolute_difference_in_changes_between_members_as_percent_of_their_mean_size": 0.0}, "r²SCAN against HSE06": {"on_each_member's_sign": {"agree": 2, "disagree": 0}, "on_each_pair's_order": {"agree": 1, "disagree": 0}, "mean_difference": -0.465, "mean_absolute_difference_as_percent_of_the_mean_size": 23.7, "mean_absolute_difference_in_changes_between_members_as_percent_of_their_mean_size": 5.6}}}]}